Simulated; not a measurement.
{"what": "The passage of one Sn atom through monolayer 1H-MoS₂ with Re in place of one Mo.", "series": ["Metals through monolayer 1H-MoS₂ with Re in place of one Mo (the metal changes)", "Sn through openings in monolayer 1H-MoS₂ (the opening changes)"], "method": "Plane-wave PAW DFT in our DFT code, with a smooth cutoff about 450 eV, Gaussian smearing of 0.01 eV, a dipole correction and a search for lower electronic states at each minimum and top. Structures, and every value that names no other method, are from r²SCAN+rVV10 on Γ alone, at its own lattice constant. The values of HSE06+rVV10, rev-vdW-DF2, RPBE are single points at those structures, and not their own minima or saddles. HSE06's rVV10 has our DFT code's own fitted damping. RPBE has no dispersion. Each value under energies includes the change that r²SCAN+rVV10 gave on a Γ-centred 3×3 k-mesh. The periodic cell is neutral, with one guest, and the sheet free-standing, with no substrate, metal film or field. Energies are static, with no zero-point or thermal terms, and with collinear spin and no spin–orbit coupling.", "search": "The learned potential PET-MAD-S 1.6 proposed the structures: it dropped the atom on up to ten spots of each face (or of one, where they're alike) and put it at 16 random places in the sheet, all within 2.4 Å of the defect's middle, and relaxed 10 ways through, of which 3 had their minima relaxed in DFT. The minima and tops given here were then relaxed in r²SCAN+rVV10, with every atom free and the cell fixed, the tops by a climbing elastic band. The atom was also dropped into the widest channel in r²SCAN+rVV10 itself. The path is the lowest over all those hops, which may be joined through copies by symmetry. Hops that looked far lower than the highest weren't climbed. No path was tried on which the atom stays behind in place of one of the sheet's, so a lower route may exist.", "lab_check": "The barriers are unchecked, as we found no measured one for a metal's passage through a known opening. Against related measurements, mostly on supported sheets or bulk crystals, r²SCAN+rVV10 missed two of our marks. Taking a top under the free atom's energy plus 0.3 eV as passable, it gave 4 of 5 reported outcomes (3 of them inferred with DFT's help), but not the only one that was blocked, Au at bilayer silica. For K on graphene it gave a binding 46% (0.46 eV) stronger, and a height just over 7% lower, than those on graphite, against marks of 25% and 7%. It met our marks on 6 bond lengths in graphene's holes (1.2% off on average; 4 are EXAFS fits of N-doped carbon powders) and on adatoms' sites and magnetism (5 of 6 right, but not Co's site).", "known_errors": "The search can miss a lower path or minimum. A second one, with other random starts and twice the effort, moved 5 of 58 random cases' barriers by over 0.1 eV: one down by 0.4 eV (53%), and four up by 8 to 14%. Another learned potential led DFT to a barrier over 0.1 eV lower in 2 of 27 (by 4 to 5%), and to such a deeper minimum in 1 of 28 (by 7% of its binding). Cells about twice as large moved 10 barriers by 0.05 eV on average (1.5% of their mean, but 45% of the smallest), and their binding energies by up to 7%, though the cases that depend most on the k-mesh weren't among them. In 4 cases VASP, on the same structures, differed by up to 0.02 eV in the barrier (at most 8%) and up to 0.13 eV in the binding energy (29% of that one).", "definitions": "A minimum counts if the guest has pulled none of the sheet's atoms from its place and lies within 3.2 Å of the defect's axis, or else only where no other was found. A landing is the lowest such one that an atom dropped from that side relaxed into, which can lie within the sheet, or at which the proposed paths stopped at over 2.1 Å from the middle on that side, if the way from there has the same top. A barrier is the path's top over that landing, so it leaves out the energy to get away again afterwards. The binding energy is the free atom's and the empty sheet's, less that of the deepest minimum that counts, which needn't lie on the path. A height is over the sheet's middle plane, as that lies about the atom. The solid metal is β-Sn.", "empty_sheet": {"cell": "Mo26S54Re1", "unstrained_lattice_constant_A": 3.172, "faces_are_alike": true, "widest_straight_channel_radius_to_the_nuclei_A": 1.83, "cell_moment_muB": {"r²SCAN+rVV10": 1.0, "HSE06+rVV10": 1.0, "rev-vdW-DF2": 1.0, "RPBE": 1.0}, "about_the_moments": "On the finer k-mesh r²SCAN+rVV10 gives the cell 0.78 μB, so these moments, and the splitting of any levels, come partly from the coarser one.", "highest_filled_and_lowest_empty_level_from_the_upper_vacuum_eV": {"r²SCAN+rVV10": [-4.59, -4.41], "HSE06+rVV10": [-4.72, -4.29]}, "about": "This is the lowest form that was found from starts near the plain cut. One whose atoms have hopped to other sites could be lower.", "largest_move_as_the_opening_relaxed_A": 0.03}, "free_atom_moment_muB": {"r²SCAN+rVV10": 2.0, "HSE06+rVV10": 2.0, "rev-vdW-DF2": 2.0, "RPBE": 2.0}, "outcome": "A trap lies on the path, out of which the atom has to climb about 5.6 eV in r²SCAN+rVV10, more than the barrier from above.", "energies": {"barrier_from_above_eV": {"r²SCAN+rVV10": 5.13, "HSE06+rVV10": 4.34, "rev-vdW-DF2": 5.23, "RPBE": 5.59}, "binding_energy_eV": {"r²SCAN+rVV10": 1.24, "HSE06+rVV10": 1.2, "rev-vdW-DF2": 1.3, "RPBE": 0.71}, "top_over_the_free_atom_eV": {"r²SCAN+rVV10": 3.89, "HSE06+rVV10": 3.14, "rev-vdW-DF2": 3.93, "RPBE": 4.88}, "deepest_minimum_over_the_solid_metal_eV": {"r²SCAN+rVV10": 2.15}, "top_over_the_solid_metal_eV": {"r²SCAN+rVV10": 7.28}, "deepest_minimum_over_an_adatom_on_the_perfect_sheet_eV": {"r²SCAN+rVV10": -0.05, "HSE06+rVV10": -0.04, "rev-vdW-DF2": -0.09, "RPBE": -0.07}, "top_over_an_adatom_on_the_perfect_sheet_eV": {"r²SCAN+rVV10": 5.08, "HSE06+rVV10": 4.29, "rev-vdW-DF2": 5.14, "RPBE": 5.52}}, "agreement": {"barrier_from_above": "The 4 functionals span 1.25 eV (24% of r²SCAN+rVV10's value), and agree on the sign.", "binding_energy": "The 4 functionals span 0.59 eV (48% of r²SCAN+rVV10's value), and agree on the sign.", "top_over_the_free_atom": "The 4 functionals span 1.74 eV (45% of r²SCAN+rVV10's value), and agree on the sign."}, "landing_from_above": {"height_A": 4.03, "nearest_neighbours_A": {"S": [2.51]}, "guest_hirshfeld_moment_muB": 1.22, "guest_bader_charge_e": 0.38, "largest_move_of_a_sheet_atom_A": 0.05, "cell_moment_muB": {"r²SCAN+rVV10": 1.0, "HSE06+rVV10": 1.0, "rev-vdW-DF2": 1.0, "RPBE": 1.0}, "highest_filled_and_lowest_empty_level_from_the_upper_vacuum_eV": {"r²SCAN+rVV10": [-4.44, -4.23], "HSE06+rVV10": [-4.6, -4.11]}}, "top_of_the_path": {"height_A": 0.41, "nearest_neighbours_A": {"S": [2.31, 2.45], "Re": [2.48], "Mo": [2.65, 2.81]}, "guest_hirshfeld_moment_muB": 0.04, "guest_bader_charge_e": 1.02, "sheet_bonds_opened": ["Mo–Re from 3.18 to 4.82 Å", "Mo–Re from 3.18 to 4.80 Å", "Re–S from 2.38 to 4.49 Å", "Re–S from 2.38 to 4.02 Å", "Mo–S from 2.41 to 3.11 Å"], "sheet_bonds_made": ["Re–S from 3.99 to 2.45 Å", "Re–S from 3.99 to 2.50 Å"], "largest_move_of_a_sheet_atom_A": 1.56, "cell_moment_muB": {"r²SCAN+rVV10": 1.0, "HSE06+rVV10": 1.0, "rev-vdW-DF2": 1.0, "RPBE": 1.0}, "highest_filled_and_lowest_empty_level_from_the_upper_vacuum_eV": {"r²SCAN+rVV10": [-4.97, -4.91], "HSE06+rVV10": [-5.36, -4.79]}, "energy_of_bending_the_sheet_alone_eV": 8.12}, "lower_minimum_with_an_atom_of_the_sheet_out_of_its_place": {"under_the_deepest_that_counts_eV": 0.39, "height_A": 2.03, "from_the_axis_A": 1.8, "nearest_neighbours_A": {"S": [2.22], "Mo": [2.79, 2.79], "Re": [2.81]}, "sheet_bonds_opened": ["Re–S from 2.38 to 4.60 Å", "Mo–S from 2.41 to 4.73 Å", "Mo–S from 2.41 to 4.73 Å"]}, "path": {"about": "From above to below, in r²SCAN+rVV10, without the finer mesh. Energies count from the landing from above, and the images' include the smearing's entropy.", "steps": [{"minimum_eV": 0.0, "height_A": 4.03, "nearest_neighbours_A": {"S": [2.51]}}, {"hop": "a copy of another by symmetry", "top_eV": 5.19, "images_height_A": [4.03, 3.71, 4.33, 4.0, 3.74, 2.08, 1.69, 0.41, -0.0], "images_eV": [0.0, 0.69, 0.83, 0.82, 0.79, -0.28, 2.23, 5.19, 4.52], "images_cell_moment_muB": [1.0, 1.0, 1.0, 1.0, 1.0, 1.0, 1.0, 1.0, 1.0], "its_dips_relaxed": [{"minimum_eV": -0.39, "height_A": 2.03, "nearest_neighbours_A": {"S": [2.22], "Mo": [2.79, 2.79], "Re": [2.81]}}]}, {"minimum_eV": 4.52, "height_A": 0.0, "nearest_neighbours_A": {"S": [2.35, 2.35], "Re": [2.44], "Mo": [2.72, 2.72]}}, {"hop": "climbed", "top_eV": 5.19, "images_height_A": [0.0, -0.41, -1.69, -2.08, -3.74, -4.0, -4.33, -3.71, -4.03], "images_eV": [4.52, 5.19, 2.23, -0.28, 0.79, 0.82, 0.83, 0.69, 0.0], "images_cell_moment_muB": [1.0, 1.0, 1.0, 1.0, 1.0, 1.0, 1.0, 1.0, 1.0], "its_dips_relaxed": [{"minimum_eV": -0.39, "height_A": -2.03, "nearest_neighbours_A": {"S": [2.22], "Mo": [2.79, 2.79], "Re": [2.81]}}]}, {"minimum_eV": 0.0, "height_A": -4.03, "nearest_neighbours_A": {"S": [2.51]}}], "crosses_this_far_from_the_axis_A": 0.8, "higher_paths_tops_eV": [5.32, 5.77]}, "structures": {"about": "Cartesian positions in Å, from r²SCAN+rVV10, of the guest and of 24 of the sheet's atoms about its way.", "cell": [[14.276, 8.242, 0.0], [-14.276, 8.242, 0.0], [0.0, 0.0, 17.0]], "empty": ["Mo 3.18 0.01 0.00", "S -3.18 1.84 1.56", "S -3.18 1.84 -1.56", "Re 0.00 0.00 0.00", "S 1.57 -0.91 1.54", "S 1.57 -0.91 -1.54", "Mo -1.60 2.75 0.00", "S 0.00 1.81 1.54", "S 0.00 1.81 -1.54", "Mo 1.60 2.75 0.00", "S 3.18 1.84 1.56", "S 3.18 1.84 -1.56", "Mo -1.58 -2.76 0.00", "S 0.00 -3.67 1.56", "S 0.00 -3.67 -1.56", "Mo 1.58 -2.76 0.00", "S 3.17 -3.66 1.56", "S -3.17 -3.66 1.56", "S -3.17 -3.66 -1.56", "S -4.76 -0.91 1.56", "S -4.76 -0.91 -1.56", "Mo -3.18 0.01 0.00", "S -1.57 -0.91 1.54", "S -1.57 -0.91 -1.54"], "landing_from_above": ["Sn -1.37 -0.79 4.03", "Mo 3.17 0.01 0.00", "S -3.18 1.83 1.56", "S -3.18 1.85 -1.57", "Re 0.04 0.02 -0.03", "S 1.56 -0.90 1.54", "S 1.59 -0.92 -1.55", "Mo -1.60 2.75 0.00", "S 0.00 1.81 1.54", "S 0.00 1.83 -1.55", "Mo 1.59 2.75 0.00", "S 3.18 1.83 1.56", "S 3.18 1.84 -1.56", "Mo -1.58 -2.79 -0.02", "S 0.00 -3.67 1.56", "S 0.01 -3.68 -1.57", "Mo 1.58 -2.76 0.00", "S 3.17 -3.66 1.56", "S -3.16 -3.66 1.56", "S -3.17 -3.67 -1.57", "S -4.75 -0.91 1.56", "S -4.76 -0.92 -1.57", "Mo -3.20 0.03 -0.02", "S -1.56 -0.90 1.52", "S -1.56 -0.90 -1.53"], "top_of_the_path": ["Sn -0.66 -0.59 0.56", "Mo 3.57 -0.26 -0.01", "S -3.24 1.87 1.61", "S -3.18 1.79 -1.47", "Re 1.35 0.78 0.08", "S 1.91 -1.01 1.62", "S 1.73 -0.98 -1.49", "Mo -1.66 2.83 0.07", "S 0.06 2.11 1.63", "S 0.00 1.97 -1.45", "Mo 1.55 3.22 0.02", "S 3.08 1.77 1.51", "S 3.03 1.76 -1.49", "Mo -1.68 -2.96 -0.04", "S -0.02 -3.72 1.57", "S 0.00 -3.70 -1.56", "Mo 1.62 -2.86 0.03", "S 3.24 -3.73 1.56", "S -3.28 -3.78 1.53", "S -3.29 -3.73 -1.61", "S -4.97 -1.00 1.59", "S -4.83 -0.95 -1.53", "Mo -3.38 -0.02 0.13", "S -2.19 -0.93 2.26", "S -1.85 -1.04 -1.54"]}, "run_times": ["relaxation with r²SCAN+rVV10 in our DFT code (3 atoms): 6 s on 8 vCPUs (AMD EPYC).", "starting structures, relaxed by the learned potential PET-MAD-S 1.6 (81 atoms): 41 s on 4 vCPUs (AMD EPYC).", "r²SCAN+rVV10 relaxations in our DFT code, with searches for lower electronic states, 16 runs (81 to 82 atoms): 72 to 1,100 s each on 16 vCPUs (AMD EPYC, AMD EPYC 9755, Intel Xeon).", "a search for resting places and paths, by the learned potential PET-MAD-S 1.6 (82 atoms): 2,154 s on 8 vCPUs (AMD EPYC).", "r²SCAN+rVV10 climbing elastic band in our DFT code, with a search for lower electronic states at its top, 6 runs (82 atoms): 1,558 to 12,083 s each on 16 vCPUs (AMD EPYC, Intel Xeon).", "single points in our DFT code, with searches for lower electronic states, by r²SCAN+rVV10, rev-vdW-DF2, RPBE, 4 runs (1 to 82 atoms): 136 to 1,074 s each on 16 vCPUs (AMD EPYC, AMD EPYC 9755).", "HSE06+rVV10 single point in our DFT code, started from r²SCAN+rVV10's, with searches for lower electronic states, 2 runs (82 atoms): 48 to 75 s each on one H100.", "single points in our DFT code, with searches for lower electronic states, by r²SCAN+rVV10 (81 atoms): 454 s on 16 vCPUs (Intel Xeon Platinum 8488C).", "HSE06+rVV10 single point in our DFT code, started from r²SCAN+rVV10's, with searches for lower electronic states, 2 runs (1 to 81 atoms): 23 to 29 s each on one H200.", "r²SCAN+rVV10 relaxation of the solid metal in our DFT code (2 atoms): 20 s on 8 vCPUs (AMD EPYC)."]}